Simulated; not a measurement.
{"formula": "Ir3Ge7", "space_group": "Im-3m", "property": "Bader charges", "method": {"name": "r²SCAN, with Bader's analysis of the density", "program": "our DFT code", "known_error": "In our tests on over 100 crystals, our DFT code's and VASP's mean charges of an element differed by 0.01 e in the median, and by about 0.3 e at most, in perchlorates, where our DFT code's match a calculation with all the electrons."}, "notes": ["Sites are numbered by element in the order of the structure's list, and are given only where an element's atoms differ by 0.05 e or more.", "A Bader charge is not an oxidation state: in a salt it's usually smaller, and in an alloy it also counts how the atoms share the space.", "Our own script averages the atoms' charges, and gives any maximum of the density on a bond between two like atoms of a non-metal or metalloid to those atoms.", "Electrons between the atoms, as in an electride, count as an atom's unless the density has a maximum there.", "The values leave out spin–orbit coupling."], "structure": {"cell": {"a": 8.704}, "sites": [["Ir", "12e", 0.3398, 0, 0], ["Ge", "12d", 0.25, 0, 0.5], ["Ge", "16f", 0.1673, 0.1673, 0.1673]], "relaxed_in": "r²SCAN", "starting_structure": "a calculated one from the Materials Project"}, "values": {"mean_charges_e": {"Ir": -1.01, "Ge": 0.43}, "charges_of_unlike_sites_e": {"Ge1": 0.39, "Ge2": 0.47}, "mean_basin_volumes_Å3": {"Ir": 19.5, "Ge": 15.2}}, "ground_state": {"method": "r²SCAN", "program": "our DFT code", "energy_above_hull_meV_per_atom": 10, "magnetic_order": "none"}, "notes_on_the_results": {"notes": ["The remaining notes are on the crystal's structure and ground state.", "Spin–orbit coupling takes the ground state's density of states at the Fermi level from 0.07 to 0.13 per eV per atom."]}, "run_times": {"this_property": ["Our DFT code, r²SCAN single point with Bader charges (20 atoms, 7×7×7 k-mesh): 76 s on 4 vCPUs (Intel Xeon)."]}}